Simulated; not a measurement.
{"formula": "WOF4", "space_group": "I4", "property": "point defect", "of": {"defect": "O on F's site"}, "method": {"name": "r²SCAN+rVV10 supercell at one k-point, searched from several starting structures in PBEsol, corrected for its size, and set against HSE06's band edges", "program": "VASP 6.6.1, with our DFT code for the band edges and the permittivity, and pydefect 0.10.1 for the correction"}, "notes": ["Charges from +3 to −1 were calculated, in a supercell of 60 atoms whose images lie 9.8 Å apart. There, at one mean-value k-point, away from Γ, VASP relaxed 17 defect structures with PBEsol, and then, with r²SCAN+rVV10, the best at each charge that the defect held. A relaxation stops, often at its first step in the second functional, once it is predicted to gain under 4 meV more in the first or 8 meV in the second, and that gain is counted. One that runs out of steps may have up to 50 meV left. The size correction (after Kumagai and Oba) uses a static permittivity of 4.0 to 5.6 by axis.", "Only the nearest neighbours are listed, so longer bonds may be left out.", "The remaining notes are on the crystal's structure and ground state.", "In a wide-gap oxide of Ti, V, Nb, Ta, Mo or W, the gap in r²SCAN+rVV10 is typically 0 to 15% below the measured edge of absorption, by our tests.", "With spin–orbit coupling a gap in r²SCAN+rVV10 is usually too narrow, so it needn't be nearer the real one than the gap without."], "caution": "Some of these results are doubtful; see the notes after them.", "structure": {"cell": {"a": 6.317, "c": 3.955}, "sites": [["W", "2a", 0, 0, 0], ["O", "2a", 0, 0, 0.4346], ["F", "8c", 0.0857, 0.2746, 0.9186]], "relaxed_in": "r²SCAN+rVV10", "starting_structure": "a calculated one from the Materials Project"}, "values": {"stable_charges": null, "transition_levels": null, "formation_energy_with_fermi_level_at_valence_band_top_eV": null, "formation_energy_with_fermi_level_in_mid_gap_eV": null}, "ground_state": {"method": "r²SCAN+rVV10", "program": "our DFT code", "energy_above_hull_meV_per_atom": 0, "magnetic_order": "none"}, "notes_on_the_results": {"notes": ["The band edges are HSE06's, by our DFT code, 6.3 eV apart. Aligned by the mean electrostatic potential, HSE06's valence-band top lies 0.89 eV below r²SCAN+rVV10's, and its conduction-band bottom 0.50 eV above r²SCAN+rVV10's, whose gap is 4.89 eV with the supercell's settings. These values leave out spin–orbit coupling, which narrows the ground state's gap by 0.13 eV. Unless it is said below, a deep level stays put while those edges move, so its depth changes by that edge's shift.", "The defect's levels aren't settled, since at a charge of +3 the whole cell rearranged.", "The study goes on without counting those runs of the defect, so none of the numbers below is settled. As the Fermi level rises through the gap, the defect's charge goes from +3 to +2, then 0, then −1. (+3/+2) lies 0.19 eV above the valence-band top and 6.09 eV below the conduction-band bottom. (+2/0) lies 2.31 eV above the valence-band top and 3.97 eV below the conduction-band bottom. It takes more than one electron at once (negative U), and there the charge +1 lies 0.22 eV higher. (0/−1) lies 3.26 eV above the valence-band top and 3.02 eV below the conduction-band bottom.", "At a charge of −1, it has 1 W at 1.72 Å, where F had 1 W at 1.85 Å. At a charge of 0, with one unpaired electron and 71% of the atoms' spin on one O, it has 1 W at 1.88 Å, where F had 1 W at 1.85 Å. At a charge of +2, with one unpaired electron and 91% of the atoms' spin on two O, it has 1 O at 1.33 Å, where F had 1 W at 1.85 Å (of which 1 W is now 2.07 Å away), and lies 1.4 Å off the site, and 2 W atoms have moved 0.6 to 0.7 Å off their sites. At a charge of +3, it has 1 O at 1.25 Å, where F had 1 W at 1.85 Å (of which 1 W is now 2.34 Å away), and lies 1.5 Å off the site, and 2 W atoms have moved 0.7 to 0.8 Å off their sites.", "Formation energy, not settled: 2.23 eV with the Fermi level in mid-gap (−2.58 eV at the valence-band top and −0.79 eV at the conduction-band bottom), under the conditions of growth that favour the defect most, with chemical potentials, counted from the elements at 0 K, of −1.10 eV for O and −2.39 eV for F, in equilibrium with O₂ gas at 1000 K and 1 bar and solid WO₂F₂ from the Materials Project. Under the conditions that favour it least, it costs 1.23 eV more. Where the energy is below zero, the defect would form until it had moved the Fermi level.", "At a charge of −1 the defect can capture a hole from the valence-band top, which frees 3.26 eV. Its luminescence isn't settled, since its levels aren't, so these numbers are only for information. The atoms then move, by 3.4 amu^½ Å in mass-weighted distance, and give 1.15 eV to phonons, so the emission peaks at 2.11 eV. Of that relaxation, 0.30 eV is the correction for the cell's size, mostly for the ions' polarisation beyond it. The motion and its forces are only those within the cell. By the forces that set off that motion, the phonons' mean energy is 71 meV, and so the Huang–Rhys factor is 16. That makes the band 0.68 eV wide at half its height in the cold, and 0.72 eV at 300 K. The two states' parabolas cross 0.96 eV up, which is the classical barrier to capture without light. Any error in HSE06's gap passes into these energies.", "At a charge of +3 at least one starting structure didn't settle, or rearranged the whole cell, and is left out. That near the valence-band top, and at so high a charge, (+3/+2) may not lie in the gap at all, given the error of the correction for the cell's size.", "These further numbers aren't settled. Another state at a charge of +3 isn't counted, since the whole cell rearranged. If it is counted, then by r²SCAN+rVV10's own states, at +3, +2, +1, 0 and −1, (+3/+2) lies 1.66 eV above the valence-band top."], "on_the_method": {"known_error": "This sort of defect wasn't checked systematically, but donors' levels deeper than 0.1 eV were 0.4 eV from measured ones on average, and anion vacancies' 0.6 eV; formation energies were 0.5 eV off for Schottky and Frenkel pairs, nearly all in halides, and a like calculation of neutral oxygen vacancies was 0.8 eV off."}}, "run_times": {"this_property": ["Our DFT code, r²SCAN single point, 2 runs (6 atoms): 5 s (108 k-points) and 9 s (500 k-points) on 4 vCPUs (AMD EPYC).", "Our DFT code, r²SCAN single point with band energies, 3 runs (6 atoms, 108 k-points): from 6 s (bands at 59 k-points) to 10 s (bands at 113 k-points) on 4 vCPUs (AMD EPYC), summing to 22 s.", "Our DFT code, HSE06 single point with band energies (6 atoms, 81 k-points, bands at 5 k-points): 18 s on 16 vCPUs (AMD EPYC).", "Our DFT code, r²SCAN single point with band energies (6 atoms, 360 k-points, bands at 4 k-points): 7 s on 4 vCPUs (AMD EPYC).", "Our DFT code, r²SCAN DFPT Γ-point phonons, permittivity and Born charges with their ground state (6 atoms, 108 k-points, further k-points of its own for the field's response): 46 s on 4 vCPUs (Intel Xeon Platinum 8223CL).", "pydefect, finite-size charge corrections, 20 runs: 2 to 3 s each on 4 vCPUs (Intel Xeon), summing to 42 s.", "Its runs, timed or not, include those on the perfect crystal, and any on an element, but not those behind its hull of competing phases."]}}